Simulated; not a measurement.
{"formula": "AgTe", "space_group": "Pnma", "property": "formation and cohesive energy", "units": {"formation energy": "eV per atom", "cohesive energy": "eV per atom"}, "notes": ["The measured volume is a single paper's, mostly at room temperature, and other papers' can differ from it by 1 or 2%.", "These energies are for 0 K, without zero-point motion, and without spin–orbit coupling unless their method names it.", "The starting structure is a measured one from the Crystallography Open Database, with 32 atoms in the primitive cell.", "A method without structure_from relaxed the crystal itself. Its time sums all of its runs on this crystal, with any search of magnetic orders. A method with structure_from starts from that ground state, whose runs its time leaves out, and so does one with relaxed_again_from, which then relaxes the crystal by its own method. Runs on elements and free atoms, which many crystals share, are mostly left out too. Machines differ, so like runs' times can differ severalfold. K-points are counted before symmetry."], "caution": "Some of these results are doubtful; see the notes after them.", "calculated": {"the local density approximation": [{"method": "LDA", "program": "our DFT code", "notes": ["Its PAW files were made for PBE, and in tests two programs' LDA formation energies typically differed by 0.01 eV per atom, and by 0.02 in oxides."], "caution": "Some of these results are doubtful; see the notes after them.", "values": {"formation energy": 0.006}, "volume_above_measured_percent": -4.9, "vCPU_hours": 0.91, "longest_run": "Our DFT code, LDA single point (32 atoms, 12 k-points, spin-polarised): 76 s on 4 vCPUs (Intel Xeon)"}], "GGAs": [{"method": "AM05", "program": "VASP 6.6.1", "values": {"formation energy": -0.021}, "volume_above_measured_percent": -1.8}, {"method": "BLYP", "program": "our DFT code", "caution": "Some of these results are doubtful; see the notes after them.", "values": {"formation energy": -0.087}, "volume_above_measured_percent": 33.2, "vCPU_hours": 1.7, "longest_run": "Our DFT code, BLYP single point with band energies (32 atoms, 48 k-points, bands at 65 k-points): 1.9 min on 16 vCPUs (Intel Xeon)"}, {"method": "PBE", "program": "VASP 6.6.1", "values": {"formation energy": -0.044}, "volume_above_measured_percent": 6.1}, {"method": "PBE", "program": "our DFT code", "values": {"formation energy": -0.045}, "volume_above_measured_percent": 6.0, "vCPU_hours": 1.0, "longest_run": "Our DFT code, PBE single point (32 atoms, 12 k-points, spin-polarised): 75 s on 4 vCPUs (Intel Xeon)"}, {"method": "PBEsol", "program": "our DFT code", "values": {"formation energy": -0.015}, "volume_above_measured_percent": -2.4, "vCPU_hours": 0.94, "longest_run": "Our DFT code, PBEsol single point (32 atoms, 12 k-points, spin-polarised): 77 s on 4 vCPUs (Intel Xeon)"}, {"method": "PBEsol", "program": "VASP 6.6.1", "values": {"formation energy": -0.016}, "volume_above_measured_percent": -2.9}, {"method": "revPBE", "program": "our DFT code", "caution": "Some of these results are doubtful; see the notes after them.", "values": {"formation energy": -0.059}, "volume_above_measured_percent": 11.0, "vCPU_hours": 0.8, "longest_run": "Our DFT code, revPBE single point (32 atoms, 12 k-points, spin-polarised): 69 s on 4 vCPUs (Intel Xeon)"}, {"method": "RPBE", "program": "our DFT code", "caution": "Some of these results are doubtful; see the notes after them.", "values": {"formation energy": -0.054}, "volume_above_measured_percent": 13.3, "vCPU_hours": 0.94, "longest_run": "Our DFT code, RPBE single point (32 atoms, 40 k-points): 81 s on 4 vCPUs (Intel Xeon)"}], "GGAs with dispersion forces": [{"method": "BEEF-vdW", "program": "VASP 6.6.1", "values": {"formation energy": -0.045}, "volume_above_measured_percent": 10.5}, {"method": "optB86b-vdW", "program": "VASP 6.6.1", "values": {"formation energy": -0.005}, "volume_above_measured_percent": 0.2}, {"method": "optB88-vdW", "program": "VASP 6.6.1", "caution": "Some of these results are doubtful; see the notes after them.", "values": {"formation energy": -0.015}, "volume_above_measured_percent": 4.6}, {"method": "PBE+D3", "program": "our DFT code", "values": {"formation energy": -0.007}, "volume_above_measured_percent": -4.0, "vCPU_hours": 1.0, "longest_run": "Our DFT code, PBE+D3 single point (32 atoms, 12 k-points, spin-polarised): 77 s on 4 vCPUs (Intel Xeon)"}, {"method": "rev-vdW-DF2", "program": "VASP 6.6.1", "values": {"formation energy": -0.01}, "volume_above_measured_percent": 1.5}, {"method": "revPBE+D3", "program": "our DFT code", "values": {"formation energy": 0.004}, "volume_above_measured_percent": -7.7, "vCPU_hours": 1.0, "longest_run": "Our DFT code, revPBE+D3 single point (32 atoms, 56 k-points): 74 s on 4 vCPUs (Intel Xeon)"}, {"method": "rVV10", "program": "VASP 6.6.1", "caution": "Some of these results are doubtful; see the notes after them.", "values": {"formation energy": -0.002}, "volume_above_measured_percent": 7.8}, {"method": "vdW-DF-cx", "program": "VASP 6.6.1", "values": {"formation energy": 0.0}, "volume_above_measured_percent": -3.4}, {"method": "vdW-DF2", "program": "VASP 6.6.1", "caution": "Some of these results are doubtful; see the notes after them.", "values": {"formation energy": -0.052}, "volume_above_measured_percent": 23.7}, {"method": "vdW-DF3-opt2", "program": "VASP 6.6.1", "values": {"formation energy": -0.008}, "volume_above_measured_percent": 0.3}], "meta-GGAs": [{"method": "LAK", "program": "VASP 6.6.1", "caution": "Some of these results are doubtful; see the notes after them.", "values": {"formation energy": -0.108}, "volume_above_measured_percent": 17.7}, {"method": "MS2", "program": "VASP 6.6.1", "values": {"formation energy": -0.037}, "volume_above_measured_percent": -3.6}, {"method": "OFR2", "program": "VASP 6.6.1", "notes": ["In our tests this functional took one or more elements, which it isn't run on, to energies that seem too low by over 0.1 eV per atom. A compound could do the same."], "values": {"formation energy": -0.044}, "volume_above_measured_percent": -0.3}, {"method": "revTPSS", "program": "VASP 6.6.1", "notes": ["In our tests this functional took one or more elements, which it isn't run on, to energies that seem too low by over 0.1 eV per atom. A compound could do the same."], "caution": "Some of these results are doubtful; see the notes after them.", "values": {"formation energy": 0.0}, "volume_above_measured_percent": -4.7}, {"method": "r²SCAN", "program": "our DFT code", "values": {"formation energy": -0.069, "cohesive energy": 2.64}, "volume_above_measured_percent": 4.1, "vCPU_hours": 1.1, "longest_run": "Our DFT code, r²SCAN relaxation (32 atoms, 24 k-points, 9 steps): 1.8 min on 16 vCPUs (Intel Xeon)"}, {"method": "r²SCAN", "program": "VASP 6.6.1", "values": {"formation energy": -0.07, "cohesive energy": 2.64}, "volume_above_measured_percent": 4.2}, {"method": "r²SCAN", "program": "ABINIT 10.8.3", "values": {"formation energy": -0.062}, "volume_above_measured_percent": 4.1}, {"method": "r²SCAN+D3", "program": "our DFT code", "values": {"formation energy": -0.052}, "volume_above_measured_percent": 0.2, "vCPU_hours": 1.3, "longest_run": "Our DFT code, r²SCAN+D3 single point (32 atoms, 12 k-points, spin-polarised): 93 s on 4 vCPUs (Intel Xeon)"}, {"method": "r²SCAN+D4", "program": "our DFT code", "values": {"formation energy": -0.062}, "volume_above_measured_percent": 1.5, "vCPU_hours": 1.1, "longest_run": "Our DFT code, r²SCAN+D4 relaxation (32 atoms, 24 k-points, 8 steps): 89 s on 16 vCPUs (Intel Xeon)"}, {"method": "r²SCAN+rVV10", "program": "our DFT code", "values": {"formation energy": -0.053, "cohesive energy": 2.89}, "volume_above_measured_percent": 0.5, "vCPU_hours": 1.3, "longest_run": "Our DFT code, r²SCAN+rVV10 relaxation (32 atoms, 24 k-points, 9 steps): 2.1 min on 16 vCPUs (Intel Xeon)"}, {"method": "r²SCAN-L", "program": "VASP 6.6.1", "notes": ["In our tests this functional took one or more elements, which it isn't run on, to energies that seem too low by over 0.1 eV per atom. A compound could do the same."], "values": {"formation energy": -0.059}, "volume_above_measured_percent": 5.6}, {"method": "SCAN", "program": "VASP 6.6.1", "caution": "Some of these results are doubtful; see the notes after them.", "values": {"formation energy": -0.053}, "volume_above_measured_percent": 1.1}, {"method": "r²SCAN+rVV10, corrected for spin–orbit coupling", "program": "our DFT code", "structure_from": "r²SCAN+rVV10", "spin_orbit_shift_from": {"formation energy": "r²SCAN+rVV10+SOC in our DFT code"}, "values": {"formation energy": -0.046}, "vCPU_hours": 0.66, "longest_run": "Our DFT code, r²SCAN+rVV10+SOC single point with band energies (32 atoms, 18 k-points, bands at 13 k-points): 2.5 min on 16 vCPUs (Intel Xeon)"}, {"method": "r²SCAN, corrected for spin–orbit coupling", "program": "our DFT code", "structure_from": "r²SCAN", "spin_orbit_shift_from": {"formation energy": "r²SCAN+SOC in our DFT code"}, "values": {"formation energy": -0.062}, "vCPU_hours": 0.56, "longest_run": "Our DFT code, r²SCAN+SOC single point with band energies (32 atoms, 18 k-points, bands at 13 k-points): 2.1 min on 16 vCPUs (Intel Xeon)"}], "hybrid functionals": [{"method": "B3LYP", "program": "our DFT code", "caution": "Some of these results are doubtful; see the notes after them.", "values": {"formation energy": -0.141}, "volume_above_measured_percent": 28.7, "vCPU_hours": 13, "longest_run": "Our DFT code, B3LYP relaxation (32 atoms, 4 k-points, 13 steps): 8.2 min on 16 vCPUs (Intel Xeon)"}, {"method": "HSE06", "program": "our DFT code", "values": {"formation energy": -0.131}, "volume_above_measured_percent": 4.4, "vCPU_hours": 7.9, "longest_run": "Our DFT code, HSE06 relaxation (32 atoms, 4 k-points, 8 steps): 4.8 min on 16 vCPUs (Intel Xeon)"}, {"method": "HSE06+D3", "program": "our DFT code", "values": {"formation energy": -0.092}, "volume_above_measured_percent": -6.0, "vCPU_hours": 13, "longest_run": "Our DFT code, HSE06+D3 single point (32 atoms, 6 k-points, spin-polarised): 6.8 min on 32 vCPUs (AMD EPYC)"}, {"method": "HSEsol", "program": "our DFT code", "values": {"formation energy": -0.108}, "volume_above_measured_percent": -1.2, "vCPU_hours": 24, "longest_run": "Our DFT code, HSEsol relaxation (32 atoms, 4 k-points, 8 steps): 26 min on 16 vCPUs (Intel Xeon)"}, {"method": "PBE0", "program": "our DFT code", "values": {"formation energy": -0.143}, "volume_above_measured_percent": 4.3, "vCPU_hours": 12, "longest_run": "Our DFT code, PBE0 relaxation (32 atoms, 4 k-points, 8 steps): 5.4 min on 16 vCPUs (Intel Xeon)"}, {"method": "r²SCAN0", "program": "our DFT code", "values": {"formation energy": -0.163}, "volume_above_measured_percent": 4.1, "vCPU_hours": 13, "longest_run": "Our DFT code, r²SCAN0 single point (32 atoms, 4 k-points, spin-polarised): 7.4 min on 32 vCPUs (AMD EPYC)"}, {"method": "r²SCANh", "program": "our DFT code", "values": {"formation energy": -0.106}, "volume_above_measured_percent": 4.1, "vCPU_hours": 13, "longest_run": "Our DFT code, r²SCANh relaxation (32 atoms, 4 k-points, 7 steps): 6.4 min on 16 vCPUs (Intel Xeon)"}, {"method": "HSE06, corrected for spin–orbit coupling", "program": "our DFT code", "structure_from": "HSE06", "spin_orbit_shift_from": {"formation energy": "r²SCAN+SOC in our DFT code"}, "values": {"formation energy": -0.124}, "vCPU_hours": 2.3, "longest_run": "Our DFT code, HSE06+SOC single point with band energies (32 atoms, 6 k-points, bands at 1 k-point): 7.1 min on 16 vCPUs (AMD EPYC)"}]}, "without_a_value": [{"methods": ["HSE06 in VASP"], "why": "It gave no result. The cell is over our size limit for HSE06 in VASP, which counts its volume, electrons and k-points."}], "notes_on_the_results": {"notes_on_several_methods": [{"methods": ["LDA", "BLYP", "revPBE", "RPBE", "optB88-vdW", "rVV10", "vdW-DF2", "LAK", "revTPSS", "SCAN", "B3LYP"], "note": "Its relaxation moved far from the starting structure, so its bonding may differ from the real crystal's."}]}}